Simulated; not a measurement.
{"formula": "LaIr3Si2", "space_group": "Imma", "property": "plasma frequency and Fermi velocity", "method": {"name": "r²SCAN", "program": "Our DFT code and BoltzTraP2 26.3.1", "known_error": "In our tests on 28 metals, its plasma frequencies missed the measured ones by 13% in the median and were mostly too high, most of all in the magnets Fe and FeSn, at 1.7 and 2.6 times the measured."}, "notes": ["BoltzTraP2 interpolated the bands from 1269 irreducible k-points. The sums over the Fermi surface are at 300 K, without spin–orbit coupling. The plasma frequency is Drude's, unscreened. All electrons are taken to have one mean free path λ, which isn't calculated. Correlations that make electrons heavier are left out."], "values": {"plasma_frequency_eV": 3.36, "rms_fermi_velocity_1e5_m_per_s": 5.92, "resistivity_times_mean_free_path_1e-16_ohm_m2": 27.6, "lowest_plasma_frequency_eV": 2.45, "highest_plasma_frequency_eV": 4.66, "resistivity_times_mean_free_path_along_best_axis_1e-16_ohm_m2": 16.6, "resistivity_times_mean_free_path_along_worst_axis_1e-16_ohm_m2": 42.2}, "structure": {"cell": {"a": 7.189, "b": 9.832, "c": 5.648}, "sites": [["La", "4e", 0, 0.25, 0.7221], ["Ir", "4c", 0.25, 0.25, 0.25], ["Ir", "8f", 0.2798, 0, 0], ["Si", "8h", 0, 0.0786, 0.2025]], "relaxed_in": "r²SCAN", "starting_structure": "a calculated one from the Open Quantum Materials Database"}, "ground_state": {"method": "r²SCAN", "program": "our DFT code", "energy_above_hull_meV_per_atom": 0, "magnetic_order": "none"}, "notes_on_the_results": {"notes": ["The plasma frequency is 4.66 eV along a, 2.49 along c and 2.45 along b, with a root mean square of 3.36. On their own k-mesh, these sums have 0.21 states per eV and atom at the Fermi level.", "The resistivity times λ is 16.6 × 10⁻¹⁶ Ω m² along a, 40.5 along c and 42.2 along b, with a harmonic mean of 27.6.", "The remaining notes are on the crystal's structure and ground state.", "An estimate puts this formula's other structure higher. It rests on a stored DFT result in ABINIT's r²SCAN, shifted by a fit to the scale of our DFT code's r²SCAN. Only the shift depends on a structure that a learned potential relaxed."]}, "run_times": {"this_property": ["Our DFT code, r²SCAN single point with band energies, 7 runs (12 atoms, 240 k-points): from 9 s (bands at 72 k-points) to 36 s (bands at 476 k-points) on 16 vCPUs (AMD EPYC), summing to 2.7 min.", "BoltzTraP2, band interpolation and Boltzmann transport, 4 runs (12 atoms, 4 bands): from 4 s (72 irreducible k-points) to 17 s (1,269 irreducible k-points) on 4 vCPUs, summing to 32 s.", "Together these used 45 vCPU-minutes."]}}